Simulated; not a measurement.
{"formula": "Ba2InGa3Al4", "space_group": "P-4m2", "property": "surface energy and work function", "of": {"face": "(1 1 2)", "termination": "GaAl, with Ba2InGaAl2 at 0.66 Å beneath it as cut"}, "method": {"name": "r²SCAN on a slab", "program": "dft", "known_error": "In our r²SCAN tests, work functions were 0.2 eV too low on average and up to 0.7 (37 faces of 16 crystals), and five elements' mean surface energies within 21% of measurement; compounds' are untested."}, "notes": ["The surface stress is rough: in our test on one face of a metal, it went from 0.8 to 1.9 N/m with the mesh and the thickness.", "The cut breaks 9.5 Ba–Al (3.51 to 3.57 Å), 7.1 Ba–Ga (3.52 to 3.65 Å), 7.1 Ga–Al (2.70 to 2.76 Å), 2.4 Al–Al (3.26 Å), 2.4 Ba–In (3.65 Å), 2.4 In–Al (2.76 Å) and 2.4 In–Ga (3.26 Å) bonds per nm², for the two new faces together.", "The slab is bare and stoichiometric. A learned potential (PET-OMat) chose its cut and starting positions, from which r²SCAN relaxed it. A reconstruction may have been missed, and no other thickness was tried."], "values": {"surface_energy_J_per_m2": 0.72, "work_function_eV": 3.59, "tensile_surface_stress_averaged_over_directions_N_per_m": 1.3, "outer_atoms_move_out_from_slab_middle_A": {"Al": -0.09, "Ga": -0.32}}, "structure": {"cell": {"a": 4.612, "c": 11.104}, "sites": [["Ba", "2g", 0, 0.5, 0.2544], ["In", "1a", 0, 0, 0], ["Ga", "1b", 0.5, 0.5, 0], ["Ga", "2g", 0, 0.5, 0.6272], ["Al", "1c", 0.5, 0.5, 0.5], ["Al", "1d", 0, 0, 0.5], ["Al", "2g", 0, 0.5, 0.8635]], "relaxed_in": "r²SCAN", "starting_structure": "a calculated one from the Alexandria database", "slab": {"atoms": 40, "thickness_A": 11.2, "surface_cell": {"a": 6.52, "b": 12.88, "gamma": 90.0}}}, "ground_state": {"method": "r²SCAN", "program": "dft", "energy_above_hull_meV_per_atom": 25, "magnetic_order": "none"}, "run_times": {"this_property": ["The learned potential PET-OMat, first guess at the structure, which DFT may not use (10 atoms): 8 s on 4 vCPUs (Intel Xeon).", "The learned potential PET-OMat, screening and relaxations of candidate slabs, 3 runs (at most 112 atoms): from 40 s (1 face) to 5.2 min (13 faces) on 16 vCPUs (AMD EPYC), summing to 6.6 min.", "r²SCAN relaxation in a fixed cell, 4 runs (cell with vacuum): from 20 s (10 atoms, 64 k-points, 4 steps) to 2.4 min (40 atoms, 18 k-points, 6 steps) on 16 vCPUs (Intel Xeon), summing to 4.4 min.", "r²SCAN single point, 7 runs: from 16 s (10 atoms, 864 k-points) to 88 s (40 atoms, 45 k-points, cell with vacuum) on 16 vCPUs (Intel Xeon), summing to 6.3 min.", "r²SCAN single point (10 atoms, 144 k-points, cell with vacuum): 60 s on 4 vCPUs (Intel Xeon).", "Together these used 4.7 vCPU-hours.", "These runs were for 4 cuts of its faces together."]}}